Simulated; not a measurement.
{"formula": "BaY2ZnO5", "space_group": "Pnma", "property": "dielectric response", "method": {"name": "r²SCAN perturbation theory, at 0 K", "program": "dft", "known_error": "In our tests against measurements, in r²SCAN, electronic permittivities of main-group and closed-shell compounds were typically 4% too high (65 crystals), and static ones under 20 were 4% off (85, mostly measured at room temperature)."}, "notes": ["The indices and the reflectance, at normal incidence, hold well below the gap and above the vibrations, and the polarisability is by Clausius and Mossotti's relation. A single permittivity is a mean over directions, and the single index and the reflectance follow from the mean electronic permittivity. The principal indices are listed lowest first, and the birefringence is their spread.", "Tensors have x along a and y in the plane of a and b, and a Born tensor is that of the atom at its site's listed position, with a row for each direction of the field. An element's sites are numbered in the structure's order.", "The listed frequencies are harmonic, at Γ and transverse, with each degenerate set given once. Stability away from Γ wasn't calculated.", "The remaining notes are on the crystal's structure and ground state.", "The gap in r²SCAN is typically 20 to 30% too narrow, by our tests."], "values": {"static_permittivity": 19.3, "electronic_permittivity": 4.2, "ionic_permittivity": 15.1, "refractive_index": 2.05, "principal_refractive_indices": [2.038, 2.048, 2.059], "birefringence": 0.021, "reflectance_below_the_gap": 0.118, "electronic_polarisability_Å3_per_formula_unit": 15.3, "static_permittivity_tensor": [[18.4, 0, 0], [0, 21.0, 0], [0, 0, 18.6]], "electronic_permittivity_tensor": [[4.24, 0, 0], [0, 4.19, 0], [0, 0, 4.15]], "born_charges_e": [{"site": "Ba", "mean": 2.77, "tensor": [[2.86, 0, 0.14], [0, 2.87, 0], [0.1, 0, 2.57]]}, {"site": "Y1", "mean": 3.69, "tensor": [[3.62, 0, -0.09], [0, 3.69, 0], [-0.1, 0, 3.75]]}, {"site": "Y2", "mean": 3.79, "tensor": [[3.94, 0, 0], [0, 3.66, 0], [0.09, 0, 3.77]]}, {"site": "Zn", "mean": 2.08, "tensor": [[2.02, 0, -0.3], [0, 2.33, 0], [-0.29, 0, 1.88]]}, {"site": "O1", "mean": -2.48, "tensor": [[-2.56, 0, -0.04], [0, -2.07, 0], [-0.02, 0, -2.82]]}, {"site": "O2", "mean": -2.43, "tensor": [[-2.56, -0.12, -0.16], [-0.16, -2.59, -0.04], [-0.08, 0, -2.13]]}, {"site": "O3", "mean": -2.49, "tensor": [[-2.38, 0.26, 0.15], [0.26, -2.65, 0.43], [0.16, 0.4, -2.45]]}], "infrared_active_frequencies_cm-1": [75, 96, 97, 100, 100, 123, 135, 165, 167, 175, 176, 188, 192, 196, 207, 219, 226, 268, 270, 274, 274, 284, 288, 305, 327, 343, 346, 353, 376, 392, 397, 428, 453, 482, 505, 544, 557, 579, 589, 598], "permittivity_that_each_adds": [0.14, 0.73, 0.34, 1.56, 1.35, 0.05, 0.01, 0.41, 0.15, 0.0, 0.04, 0.11, 0.01, 0.03, 0.0, 1.53, 0.78, 0.39, 0.53, 0.03, 0.81, 0.24, 1.33, 2.04, 1.2, 0.83, 0.06, 0.01, 0.13, 0.02, 0.01, 0.1, 0.12, 0.01, 0.0, 0.0, 0.01, 0.02, 0.0, 0.0], "other_optical_frequencies_cm-1": [59, 65, 67, 77, 91, 92, 98, 107, 107, 115, 117, 118, 124, 138, 146, 148, 165, 170, 172, 172, 172, 177, 186, 202, 203, 212, 215, 216, 220, 224, 230, 260, 269, 276, 279, 281, 284, 286, 287, 291, 302, 304, 321, 338, 342, 346, 351, 354, 377, 382, 383, 412, 425, 427, 448, 454, 460, 467, 470, 497, 516, 539, 570, 588, 602], "highest_polar_longitudinal_frequency_cm-1": 603}, "measured": ["Measured: static permittivity 15.4 (ceramic, microwave frequency).", "Measured: static permittivity 15.4 (ceramic, at 10 GHz)."], "structure": {"cell": {"a": 12.328, "b": 5.71, "c": 7.073}, "sites": [["Ba", "4c", 0.1004, 0.25, 0.0769], ["Y", "4c", 0.2079, 0.25, 0.6198], ["Y", "4c", 0.4255, 0.25, 0.8994], ["Zn", "4c", 0.3497, 0.25, 0.3087], ["O", "4c", 0.3993, 0.25, 0.5738], ["O", "8d", 0.0657, 0.5029, 0.6659], ["O", "8d", 0.2249, 0.4984, 0.358]], "relaxed_in": "r²SCAN", "starting_structure": "a measured one from the Crystallography Open Database"}, "ground_state": {"method": "r²SCAN", "program": "dft", "energy_above_hull_meV_per_atom": 1, "magnetic_order": "none"}, "notes_on_the_results": {"notes": ["Of the 15.1 that the ions add to the mean permittivity, 2.04 comes from the vibration at 305 cm⁻¹ (kinetic energy 55% O and 43% Y), 1.56 from that at 100 cm⁻¹ (50% Ba, 36% O and 11% Y) and 1.53 from that at 219 cm⁻¹ (92% O). The lowest vibration that adds 0.1 or more is at 75 cm⁻¹ (84% Ba and 13% Y), and adds 0.14. The polar vibrations' mean frequency, weighted by what each adds and taken over inverse squares, is 160 cm⁻¹.", "The lowest optical vibration's kinetic energy is 34% Y, 29% Ba, 25% O and 12% Zn, and the highest one's 99% O.", "The structure's symmetry forbids piezoelectricity."]}, "run_times": {"this_property": ["r²SCAN DFPT Γ-point phonons, permittivity and Born charges with their ground state (36 atoms, 24 k-points, further k-points of its own for the field's response): 3.0 min on 16 vCPUs (AMD EPYC)."]}}